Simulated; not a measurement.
{"formula": "Fr2LiInAs2", "space_group": "Ibam", "property": "electric field gradients and quadrupole couplings", "method": {"name": "r²SCAN+rVV10", "program": "dft", "known_error": "In our tests on 74 crystals, 83 quadrupole couplings of various elements lay typically 10% from the measured ones, and within 25% four times in five, though small ones can be far off."}, "notes": ["The gradients are for atoms at rest. Vzz is the tensor's principal value of largest size. A coupling is the size of eQVzz/h, for the isotope's tabulated quadrupole moment Q (Stone, IAEA, INDC(NDS)-0833, 2021).", "Spin–orbit coupling is left out, which can move the gradients at and beside In. In our tests it moved some heavy elements' by next to nothing, and Bi's in Bi₂Se₃ by over half.", "We haven't compared a gradient at Fr with measurement, so the known error doesn't cover it.", "The remaining notes are on the crystal's structure and ground state.", "Nearly all the compounds of Fr from which the hull is built are copies of like elements' compounds, so a missing competing phase is likelier than usual."], "caution": "The crystal's structure or ground state is in some doubt; see the notes after the results.", "values": {"sites": {"Fr": {"Vzz_1e21_V_per_m2": -4.65, "asymmetry": 0.31}, "Li": {"Vzz_1e21_V_per_m2": 0.094, "asymmetry": 0.64, "isotope": "7Li", "quadrupole_coupling_size_MHz": 0.091, "highest_NQR_line_MHz": 0.049}, "In": {"Vzz_1e21_V_per_m2": -1.76, "asymmetry": 0.38, "isotope": "115In", "quadrupole_coupling_size_MHz": 32.9, "highest_NQR_line_MHz": 5.42}, "As": {"Vzz_1e21_V_per_m2": -12.8, "asymmetry": 0.13, "Vzz_axis": "at 88° to its shortest bond (to In)", "isotope": "75As", "quadrupole_coupling_size_MHz": 96.0, "highest_NQR_line_MHz": 48.1}}}, "structure": {"cell": {"a": 6.627, "b": 17.281, "c": 6.683}, "sites": [["Fr", "8j", 0.2334, 0.1753, 0], ["Li", "4a", 0, 0, 0.25], ["In", "4b", 0.5, 0, 0.25], ["As", "8j", 0.237, 0.4159, 0]], "relaxed_in": "r²SCAN+rVV10", "starting_structure": "a guess, made by putting other elements into another crystal's structure, with its cell estimated from like compounds, by learned potentials and a fit to DFT's volumes"}, "ground_state": {"method": "r²SCAN+rVV10", "program": "dft", "energy_above_hull_meV_per_atom": 0, "magnetic_order": "none"}, "notes_on_the_results": {"notes": ["Among the atoms of As, Vzz lies along 2 different directions.", "By Löwdin's projections, As's p orbital along the axis of Vzz holds 1.65 electrons, and the two across it 1.34 each on average. These counts move charge from anions to cations, so they compare only between sites with like neighbours, and to about 0.03 electron. In our tests such counts followed large changes of a gradient, but not always those of about 10%.", "The remaining notes are on the crystal's structure and ground state.", "At its size, the gap in r²SCAN+rVV10 is typically 20 to 40% too narrow, by our tests, and can be under half the real one."]}, "run_times": {"this_property": ["r²SCAN+rVV10 single point with electric field gradients (12 atoms, 120 k-points): 52 s on 4 vCPUs (Intel Xeon).", "r²SCAN+rVV10 single point (12 atoms, 120 k-points): 74 s on 4 vCPUs (Intel Xeon).", "Together these used 8.4 vCPU-minutes."]}}